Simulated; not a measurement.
{"formula": "V2Rh3Ir3", "space_group": "Pmmm", "property": "plasma frequency and Fermi velocity", "method": {"name": "r²SCAN", "program": "The DFT code and BoltzTraP2 26.3.1", "known_error": "In our tests on 28 metals, its plasma frequencies missed the measured ones by 13% in the median and were mostly too high, most of all in the magnets Fe and FeSn, at 1.7 and 2.6 times the measured."}, "notes": ["BoltzTraP2 interpolated the bands from 810 irreducible k-points. The sums over the Fermi surface are at 300 K, without spin–orbit coupling. The plasma frequency is Drude's, unscreened. All electrons are taken to have one mean free path λ, which isn't calculated. Correlations that make electrons heavier are left out."], "values": {"plasma_frequency_eV": 5.36, "rms_fermi_velocity_1e5_m_per_s": 5.82, "resistivity_times_mean_free_path_1e-16_ohm_m2": 10.7, "lowest_plasma_frequency_eV": 5.27, "highest_plasma_frequency_eV": 5.42, "resistivity_times_mean_free_path_along_best_axis_1e-16_ohm_m2": 10.2, "resistivity_times_mean_free_path_along_worst_axis_1e-16_ohm_m2": 11.6}, "structure": {"cell": {"a": 3.773, "b": 3.79, "c": 7.622}, "sites": [["V", "2q", 0, 0, 0.2501], ["Rh", "1b", 0.5, 0, 0], ["Rh", "1e", 0, 0.5, 0], ["Rh", "1g", 0, 0.5, 0.5], ["Ir", "1d", 0.5, 0, 0.5], ["Ir", "2t", 0.5, 0.5, 0.2499]], "relaxed_in": "r²SCAN", "starting_structure": "a calculated one from the Alexandria database"}, "ground_state": {"method": "r²SCAN", "program": "dft", "energy_above_hull_meV_per_atom": 8, "magnetic_order": "none"}, "notes_on_the_results": {"notes": ["The plasma frequency is 5.42 eV along b, 5.39 along a and 5.27 along c, with a root mean square of 5.36. On their own k-mesh, these sums have 0.44 states per eV and atom at the Fermi level.", "The resistivity times λ is 10.2 × 10⁻¹⁶ Ω m² along a, 10.3 along b and 11.6 along c, with a harmonic mean of 10.7."]}, "run_times": {"this_property": ["r²SCAN single point with band energies (8 atoms, 432 k-points, bands at 125 k-points): 27 s on 4 vCPUs (Intel Xeon).", "r²SCAN single point with band energies, 4 runs (8 atoms, 432 k-points): from 12 s (bands at 304 k-points) to 18 s (bands at 320 k-points) on 16 vCPUs (Intel Xeon), summing to 58 s.", "BoltzTraP2, band interpolation and Boltzmann transport, 3 runs (8 atoms): from 5 s (11 bands, 125 irreducible k-points) to 12 s (13 bands, 810 irreducible k-points) on 4 vCPUs (AMD EPYC), summing to 29 s.", "Together these used 19 vCPU-minutes."]}}